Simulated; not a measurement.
{"series": "Defects between the atoms in β-Ga2O3, at a charge of +4, as scatterers of heat", "what_changes": "the guest", "about": "These values are gathered from the members' own records, and the series may have further members that aren't given here. A pair of members is compared in the methods that have both. The methods disagree on it if two put it in opposite orders, each by more than any stated margin, and it's otherwise too close to tell if one is within that margin. Signs are counted likewise. A percentage is null where the mean size is within the margin. Agreement between methods doesn't show that they're right.", "quantities": [{"quantity": "the thermal resistivity that 1e20 defects per cm³ add at 300 K, in m K/kW", "methods_and_checks": ["Each value is from VASP's force constants in that method, our T-matrix for one defect, and phono3py's Boltzmann equation, with our own sum over the three lowest branches. HSE06 and PBEsol take part of their force constants from r²SCAN, so the three aren't independent. Scattering by free carriers is left out, and for dopants that give them the measured added resistivity is typically four times r²SCAN's. For other impurities r²SCAN's is typically off by a factor of 1.6, either way. Both missed our pass mark of 1.5. Defects nearly always lower the conductivity, so the tally of signs says little here."], "members": [{"member": "C", "note": "It's rough in HSE06 and PBEsol, for a reason that its own record gives.", "r²SCAN": 52.9, "HSE06": 58.9, "PBEsol": 56.1}, {"member": "Si", "note": "It's rough in every method, for a reason that its own record gives.", "r²SCAN": 56.1, "HSE06": 69.7, "PBEsol": 60.4}], "agreement": {"all methods": {"on_each_member's_sign": {"agree": 2, "disagree": 0}, "on_each_pair's_order": {"agree": 1, "disagree": 0}}, "HSE06 against r²SCAN": {"on_each_member's_sign": {"agree": 2, "disagree": 0}, "on_each_pair's_order": {"agree": 1, "disagree": 0}, "mean_difference": 9.8, "mean_absolute_difference_as_percent_of_the_mean_size": 18.0, "mean_absolute_difference_in_changes_between_members_as_percent_of_their_mean_size": 237.5}, "PBEsol against r²SCAN": {"on_each_member's_sign": {"agree": 2, "disagree": 0}, "on_each_pair's_order": {"agree": 1, "disagree": 0}, "mean_difference": 3.75, "mean_absolute_difference_as_percent_of_the_mean_size": 6.9, "mean_absolute_difference_in_changes_between_members_as_percent_of_their_mean_size": 34.4}}}, {"quantity": "the fall in the conductivity, as a mean over directions, at 300 K with 1e20 defects per cm³, in per cent", "methods_and_checks": ["Each value is from VASP's force constants in that method, our T-matrix for one defect, and phono3py's Boltzmann equation, with our own sum over the three lowest branches. HSE06 and PBEsol take part of their force constants from r²SCAN, so the three aren't independent. Scattering by free carriers is left out, and for dopants that give them the measured added resistivity is typically four times r²SCAN's. For other impurities r²SCAN's is typically off by a factor of 1.6, either way. Both missed our pass mark of 1.5. Defects nearly always lower the conductivity, so the tally of signs says little here."], "members": [{"member": "C", "note": "It's rough in HSE06 and PBEsol, for a reason that its own record gives.", "r²SCAN": 50.1, "HSE06": 49.2, "PBEsol": 49.1}, {"member": "Si", "note": "It's rough in every method, for a reason that its own record gives.", "r²SCAN": 51.6, "HSE06": 53.4, "PBEsol": 51.0}], "agreement": {"margin": 1.0, "all methods": {"on_each_member's_sign": {"agree": 2, "disagree": 0}, "on_each_pair's_order": {"agree": 1, "disagree": 0}}, "HSE06 against r²SCAN": {"on_each_member's_sign": {"agree": 2, "disagree": 0}, "on_each_pair's_order": {"agree": 1, "disagree": 0}, "mean_difference": 0.45, "mean_absolute_difference_as_percent_of_the_mean_size": 2.7, "mean_absolute_difference_in_changes_between_members_as_percent_of_their_mean_size": 180.0}, "PBEsol against r²SCAN": {"on_each_member's_sign": {"agree": 2, "disagree": 0}, "on_each_pair's_order": {"agree": 1, "disagree": 0}, "mean_difference": -0.8, "mean_absolute_difference_as_percent_of_the_mean_size": 1.6, "mean_absolute_difference_in_changes_between_members_as_percent_of_their_mean_size": 26.7}}}]}